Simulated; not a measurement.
{"formula": "C5H9N2O8Tm", "space_group": "C222_1", "property": "band gap", "method": {"name": "HSE06, without phonons or spin–orbit coupling", "program": "our DFT code"}, "notes": ["HSE06's band edges were sought on its k-mesh, at points where the ground state's bands lie at or near their edges, and where its own levels pointed to a narrower gap. So a place that symmetry doesn't fix is usually taken from those bands, and is only rough.", "Real 4f levels can lie within the gap, and absorb light below it.", "Coordinates of k are in the reciprocal axes of the conventional cell.", "The remaining notes are on the crystal's structure and ground state.", "Tm is calculated as trivalent, with its 4f electrons held in the core, so their moment and levels are left out. Its PAW file is pslibrary's, regenerated with an added f projector that was set by agreement with VASP.", "Tm's empty 4f level may really lie below the conduction band, and narrow the gap."], "structure": {"cell": {"a": 6.564, "b": 18.171, "c": 8.292}, "sites": [["N", "8c", 0.1417, 0.0603, 0.3337], ["H", "4a", 0.2525, 0, 0], ["H", "4b", 0, 0.1536, 0.25], ["H", "4b", 0, 0.8111, 0.25], ["H", "8c", 0.1605, 0.0046, 0.3275], ["H", "8c", 0.207, 0.2088, 0.0573], ["H", "8c", 0.2395, 0.0915, 0.4005], ["Tm", "4b", 0, 0.3568, 0.25], ["C", "4a", 0.4206, 0, 0], ["C", "4b", 0, 0.0937, 0.25], ["C", "4b", 0, 0.8717, 0.25], ["C", "8c", 0.2335, 0.2555, 0.9746], ["O", "8c", 0.0121, 0.4491, 0.0715], ["O", "8c", 0.1669, 0.0961, 0.7725], ["O", "8c", 0.173, 0.3178, 0.0186], ["O", "8c", 0.1771, 0.257, 0.3436]], "relaxed_in": "r²SCAN+rVV10", "starting_structure": "a measured one from the Crystallography Open Database"}, "values": {"band_gap_eV": 6.33, "gap_type": "indirect", "valence_top_at": "Γ", "conduction_bottom_at": "zone-boundary point k = (0.5, 0.5, 0)", "least_direct_gap_eV": 6.39, "least_direct_gap_at": "near k = (0.4, 0.67, 0)"}, "ground_state": {"method": "r²SCAN+rVV10", "program": "our DFT code", "energy_above_hull_meV_per_atom": 122, "band_gap_eV": 5.04, "magnetic_order_without_4f_moments": "none"}, "notes_on_the_results": {"on_the_method": {"known_error": "In our tests on 19 crystals other than halides to which it gave over 6 eV, HSE06 missed the measured gap, mostly an edge of absorption, by 0.65 eV on average, and was usually too narrow."}}, "run_times": {"this_property": ["Our DFT code, HSE06 single point with band energies (50 atoms, 15 k-points, bands at 7 k-points): 4.5 min on 16 vCPUs (AMD EPYC)."]}}